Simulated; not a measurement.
{"formula": "SrMgB2O5", "space_group": "P2_1/c", "property": "point defect", "of": {"defect": "O vacancy", "site": ["O", "4e", 0.1514, 0.6226, 0.8699]}, "method": {"name": "HSE06 supercell at one k-point, with the atoms held where r²SCAN left them after a search in PBEsol, and corrected for its size", "program": "VASP 6.6.1, with our DFT code for the band gap and the permittivities, and pydefect 0.10.1 for the correction", "known_error": "Seven anion vacancies' levels were 0.5 eV from measured ones on average."}, "notes": ["Only the nearest neighbours are listed, so longer bonds may be left out.", "The remaining notes are on the crystal's structure and ground state.", "The gap in r²SCAN is typically 20 to 30% too narrow, by our tests."], "caution": "Some of these results are doubtful; see the notes after them.", "values": {"host_band_gap_eV": 6.62, "stable_charges": [2, 0, -1, -2], "transition_levels": [{"charges": "+2/0", "above_valence_band_eV": 3.44, "below_conduction_band_eV": 3.18}, {"charges": "0/-1", "above_valence_band_eV": 6.17, "below_conduction_band_eV": 0.45}, {"charges": "-1/-2", "above_valence_band_eV": 6.27, "below_conduction_band_eV": 0.35}]}, "structure": {"cell": {"a": 6.466, "b": 5.333, "c": 12.036, "beta": 102.59}, "sites": [["Sr", "4e", 0.1852, 0.1097, 0.1905], ["Mg", "4e", 0.347, 0.5857, 0.3945], ["B", "4e", 0.183, 0.0904, 0.4325], ["B", "4e", 0.3558, 0.6334, 0.1172], ["O", "4e", 0.1281, 0.1817, 0.8845], ["O", "4e", 0.1514, 0.6226, 0.8699], ["O", "4e", 0.2849, 0.082, 0.5493], ["O", "4e", 0.3774, 0.6036, 0.2303], ["O", "4e", 0.3978, 0.6493, 0.5666]], "relaxed_in": "r²SCAN", "starting_structure": "a calculated one from the Materials Project"}, "ground_state": {"method": "r²SCAN", "program": "our DFT code", "energy_above_hull_meV_per_atom": 0, "magnetic_order": "none"}, "notes_on_the_results": {"notes": ["Charges from +2 to −2 were calculated, in a supercell of 144 atoms whose images lie 12.4 Å apart. There, at one mean-value k-point, away from Γ, VASP relaxed twelve defect structures with PBEsol, and then, with r²SCAN, the best at each charge that the defect held. A relaxation stops, often at its first step in the second functional, once it is predicted to gain under 4 meV more in the first or 8 meV in the second, and that gain is counted. One that runs out of steps may have up to 50 meV left. The size correction (after Kumagai and Oba) uses a static permittivity of 6.9 to 9.0 by axis. Of three sites it is on the one that is lowest at a charge of +2, by 0.92 and 0.95 eV in PBEsol. Its other charges were started only there, and on another site its levels may differ. Of the five sites that O has, only three were calculated.", "VASP then ran HSE06 on five of the defect's structures and on the perfect cell, with the atoms held. Those are the states that were stable in r²SCAN or might become so, and the hybrid hasn't tested any other charge. The valence-band top is the perfect cell's highest level, moved by r²SCAN's step from its k-point to the true top, and the gap of 6.6 eV is HSE06's by our DFT code.", "As the Fermi level rises through the gap, the defect's charge goes from +2 to 0, then −1, then −2. (+2/0) lies 3.44 eV above the valence-band top and 3.18 eV below the conduction-band bottom. It takes more than one electron at once (negative U), and there the charge +1 lies 0.29 eV higher. (0/−1) lies 6.17 eV above the valence-band top and 0.45 eV below the conduction-band bottom. (−1/−2) lies 6.27 eV above the valence-band top and 0.35 eV below the conduction-band bottom.", "Counting from the valence-band top, the study from r²SCAN's energies, in the same gap, has (+2/0) at 3.37 eV; (0/−1) at 6.11 eV; (−1/−2) at 6.31 eV.", "At a charge of +2, one B atom nearby moves 1.1 Å away from the site, and then has 3 O at 1.32 to 1.48 Å. At a charge of 0, its nearest B (at first 1.35 Å away) moves about 0.15 Å inwards. At a charge of −1, with one unpaired electron and 62% of the atoms' spin on two B and one O, its nearest B (at first 1.35 Å away) moves about 0.1 Å outwards. At a charge of −2, its nearest B (at first 1.35 Å away) moves about 0.05 Å outwards.", "The charge −1 is stable by only 0.05 eV, which is within this method's error, so it may not be stable at all. In the study in r²SCAN, the last electron at a charge of −1 and −2 is bound hardly more deeply, if at all, than one that traps itself in the perfect crystal, which gains 0.75 eV with its self-interaction avoided. So it may belong or pass to the host, and those charges may not be stable. HSE06 often makes so wide a gap too narrow, by a few tenths of an eV or, in the widest, by over 2 eV, so levels may lie further from one edge or both than is given, and one just inside the true gap may be missed."]}, "run_times": {"this_property": ["Our DFT code, r²SCAN single point (36 atoms, 24 k-points): 11 s on 4 vCPUs (AMD EPYC).", "Our DFT code, HSE06 single point with band energies (36 atoms, 12 k-points, bands at 2 k-points): 89 s on 16 vCPUs (AMD EPYC).", "Our DFT code, r²SCAN single point with band energies (36 atoms, 60 k-points, bands at 4 k-points): 10 s on 16 vCPUs (AMD EPYC).", "Our DFT code, r²SCAN DFPT Γ-point phonons, permittivity and Born charges with their ground state (36 atoms, 24 k-points, further k-points of its own for the field's response): 1.8 min on 16 vCPUs (AMD EPYC).", "pydefect, finite-size charge corrections, 18 runs: 2 to 3 s each on 4 vCPUs (AMD EPYC), summing to 48 s.", "Its runs, timed or not, include those on the perfect crystal, and the semilocal search for the defect's structures."]}}